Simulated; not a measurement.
{"material": "amorphous Ga₀.₈Si₀.₂O₁.₁₆N₀.₂₉ on GaAs", "family": "amorphous insulators on silicon, germanium and other cubic channels", "design": {"channel": "GaAs", "host": "Ga", "guest": "Si", "share": 0.2, "nitrogen": 0.2}, "what": "one cell of amorphous Ga₀.₈Si₀.₂O₁.₁₆N₀.₂₉", "formula": "Ga41N15O59Si10", "method": "Quenched from the melt with the learned potential PET-MAD, which also gave the vibrations, and relaxed with its cell in r²SCAN (our DFT code). The gap with vibrations is from one snapshot, so its difference from the gap at rest is noisy. A gap is at Γ. It passes over one filled level for every 20 anions, and up to as many empty ones that are spread over fewer than ten atoms. The optical permittivity is from r²SCAN in VASP.", "check_against_measurements": {"summary": "This method failed its check, against internal photoemission from one group on 12 channels and photoemission from seven groups on silicon. Between channels, a change in the insulator's conduction edge over the channel's valence edge was 0.68 eV off (root mean square), where 0.5 was allowed and predicting no change gives 0.70. A change of insulator was 0.69 eV off for electrons, against 0.64, and 0.87 for holes, against 0.92. Without silica, both were about twice as far off as predicting no change. Against internal photoemission, the conduction edges of insulators other than silica lay 0.5 eV too low on silicon, on average, and 0.5 eV too high on germanium. Barriers for holes were 0.7 eV too high on average, and Al₂O₃'s and HfO₂'s on silicon 0.9 to 2.3 eV too high. Nine of the alloy channels weren't compared, SiGe among them. The channel's gap, which the barrier for electrons subtracts, is unchecked, as are the density, the permittivity and the bonds.", "properties": {}}, "caveats": ["By our own rule, a cell is partly crystallised if its cations' strongest Bragg peak is over half a perfect crystal's. Glassy ones have 0.15 to 0.4 of it, and some lie between.", "The hybrid's gaps of these glasses can miss those of real films by about 2 eV either way. Silica's is 9.9 eV against a measured 8.9 (Afanas'ev and Stesmans, 2000)."], "quench_ps": 13.8, "partly_crystallised": false, "density_g_cm3": 4.308, "optical_permittivity_zz": 3.322, "gap_ev": {"r2scan": 2.37, "hse06": 3.407, "dielectric_dependent_pbe0": 4.622, "dielectric_dependent_pbe0_with_vibrations": 4.289}, "cations": {"Ga": {"anions_around": 4.171, "median_bond_angstrom": 1.901}, "Si": {"anions_around": 4.0, "median_bond_angstrom": 1.645}}, "largest_force_left_ev_angstrom": 0.072, "structure_from_learned_potential": {"lattice_angstrom": [[12.12, 0.0, 0.0], [0.0, 12.12, 0.0], [0.0, 0.0, 12.12]], "sites_fractional": [["O", 0.4265, 0.344, 0.7172], ["O", 0.4904, 0.8797, 0.12], ["O", 0.0846, 0.1465, 0.5273], ["N", 0.4083, 0.366, 0.9975], ["Ga", 0.8715, 0.3577, 0.3635], ["O", 0.7957, 0.211, 0.8497], ["Ga", 0.4401, 0.8564, 0.2592], ["O", 0.5232, 0.386, 0.4696], ["Ga", 0.2878, 0.3823, 0.6417], ["O", 0.9113, 0.974, 0.8357], ["O", 0.7061, 0.369, 0.3392], ["O", 0.5138, 0.9458, 0.7246], ["Ga", 0.0063, 0.4935, 0.5643], ["N", 0.8805, 0.3601, 0.2036], ["Ga", 0.4567, 0.0872, 0.7447], ["O", 0.1243, 0.3075, 0.3413], ["Ga", 0.805, 0.0452, 0.1259], ["Ga", 0.5572, 0.4225, 0.0397], ["Ga", 0.6883, 0.1739, 0.7459], ["Ga", 0.5618, 0.122, 0.2268], ["Si", 0.5253, 0.6649, 0.4141], ["Si", 0.2, 0.3553, 0.4398], ["Ga", 0.9682, 0.8071, 0.1881], ["Ga", 0.3173, 0.1441, 0.5823], ["O", 0.1039, 0.2826, 0.1213], ["Ga", 0.406, 0.324, 0.3495], ["Ga", 0.0849, 0.9899, 0.5297], ["O", 0.8094, 0.7725, 0.9544], ["Ga", 0.0258, 0.6541, 0.3857], ["O", 0.8976, 0.9518, 0.2101], ["O", 0.6159, 0.5689, 0.3783], ["Ga", 0.2514, 0.0336, 0.3368], ["O", 0.895, 0.363, 0.9878], ["N", 0.4787, 0.1269, 0.0923], ["Si", 0.6553, 0.5023, 0.7918], ["O", 0.123, 0.9134, 0.8697], ["Ga", 0.2642, 0.5563, 0.4857], ["Ga", 0.6505, 0.9495, 0.648], ["O", 0.6846, 0.2919, 0.6443], ["O", 0.4055, 0.6108, 0.3816], ["O", 0.4472, 0.6908, 0.7672], ["O", 0.7421, 0.0576, 0.6759], ["Ga", 0.959, 0.2664, 0.0951], ["Ga", 0.7732, 0.3551, 0.9009], ["N", 0.2967, 0.0946, 0.7405], ["O", 0.7178, 0.1461, 0.2167], ["O", 0.9677, 0.4124, 0.6895], ["N", 0.1875, 0.6563, 0.3978], ["O", 0.1905, 0.3232, 0.7421], ["O", 0.0774, 0.95, 0.6689], ["N", 0.1504, 0.4455, 0.5338], ["Ga", 0.922, 0.1198, 0.8855], ["Si", 0.5918, 0.4386, 0.3632], ["O", 0.979, 0.7989, 0.3431], ["O", 0.6469, 0.3118, 0.0834], ["N", 0.6174, 0.4051, 0.8907], ["O", 0.485, 0.5623, 0.0485], ["O", 0.6516, 0.6209, 0.8512], ["N", 0.4877, 0.1576, 0.6008], ["Si", 0.624, 0.8957, 0.3901], ["N", 0.1613, 0.9354, 0.413], ["Ga", 0.7347, 0.2994, 0.201], ["Ga", 0.8904, 0.9239, 0.366], ["Si", 0.7822, 0.6897, 0.0549], ["O", 0.8737, 0.425, 0.4977], ["Ga", 0.4859, 0.3199, 0.8554], ["Si", 0.0222, 0.9066, 0.7808], ["N", 0.6937, 0.003, 0.0257], ["Ga", 0.4996, 0.0842, 0.4617], ["O", 0.3435, 0.5274, 0.6117], ["O", 0.0284, 0.5685, 0.2595], ["O", 0.568, 0.9974, 0.3174], ["O", 0.6519, 0.7213, 0.0834], ["N", 0.2392, 0.5635, 0.145], ["O", 0.7524, 0.8781, 0.3901], ["O", 0.8539, 0.7185, 0.1606], ["Si", 0.9516, 0.157, 0.5026], ["O", 0.9741, 0.6297, 0.5208], ["Ga", 0.4733, 0.5992, 0.6532], ["Ga", 0.9013, 0.4811, 0.0934], ["Ga", 0.3605, 0.2344, 0.0687], ["Ga", 0.3897, 0.9907, 0.0794], ["O", 0.9018, 0.2137, 0.3946], ["N", 0.0488, 0.1834, 0.8312], ["O", 0.0942, 0.7402, 0.1415], ["Ga", 0.8226, 0.8252, 0.8165], ["Ga", 0.5607, 0.6632, 0.9647], ["O", 0.7812, 0.556, 0.0403], ["Ga", 0.2508, 0.9823, 0.8459], ["O", 0.4974, 0.1942, 0.3467], ["N", 0.5531, 0.1702, 0.8427], ["Ga", 0.5351, 0.3108, 0.6029], ["O", 0.5062, 0.4099, 0.2627], ["O", 0.1611, 0.116, 0.2524], ["O", 0.2925, 0.4348, 0.373], ["Ga", 0.5916, 0.111, 0.9827], ["Ga", 0.296, 0.625, 0.2747], ["O", 0.7798, 0.451, 0.7685], ["Ga", 0.2115, 0.8036, 0.3817], ["O", 0.9309, 0.0187, 0.4799], ["N", 0.2976, 0.2798, 0.5106], ["Si", 0.1701, 0.2449, 0.2294], ["O", 0.5273, 0.6864, 0.5445], ["O", 0.5879, 0.9529, 0.5092], ["Si", 0.0973, 0.6041, 0.1465], ["O", 0.3047, 0.275, 0.2123], ["Ga", 0.2029, 0.201, 0.8398], ["O", 0.3518, 0.9865, 0.2319], ["O", 0.9059, 0.1316, 0.045], ["O", 0.2703, 0.1674, 0.9691], ["Ga", 0.3393, 0.4948, 0.0574], ["O", 0.0309, 0.5418, 0.0503], ["O", 0.3576, 0.9509, 0.941], ["Ga", 0.0353, 0.2805, 0.7158], ["Ga", 0.8252, 0.3621, 0.634], ["O", 0.5831, 0.4968, 0.6801], ["O", 0.6943, 0.826, 0.7302], ["O", 0.3481, 0.0516, 0.4588], ["Ga", 0.6207, 0.87, 0.0434], ["O", 0.9096, 0.2212, 0.6157], ["N", 0.5444, 0.7888, 0.3506], ["O", 0.3097, 0.7794, 0.2644], ["O", 0.5443, 0.8085, 0.9263], ["O", 0.9571, 0.7912, 0.7619], ["Ga", 0.5403, 0.8047, 0.7775]]}, "structure_after_r2scan": {"lattice_angstrom": [[11.717, 0.413, 0.356], [0.413, 12.547, 0.082], [0.356, 0.082, 11.281]], "sites_fractional": [["O", 0.4266, 0.3622, 0.7024], ["O", 0.502, 0.8869, 0.0551], ["O", 0.0837, 0.0956, 0.5465], ["N", 0.432, 0.3752, 0.9881], ["Ga", 0.9621, 0.3417, 0.3429], ["O", 0.7926, 0.1928, 0.855], ["Ga", 0.4296, 0.8355, 0.2039], ["O", 0.5217, 0.3956, 0.4492], ["Ga", 0.2705, 0.3772, 0.6688], ["O", 0.9387, 0.9996, 0.7906], ["O", 0.724, 0.385, 0.3343], ["O", 0.512, 0.9641, 0.7634], ["Ga", 0.0107, 0.4889, 0.5886], ["N", 0.9146, 0.3348, 0.1845], ["Ga", 0.4546, 0.1052, 0.7337], ["O", 0.1319, 0.3384, 0.3428], ["Ga", 0.8173, 0.042, 0.1377], ["Ga", 0.5786, 0.4328, 0.0471], ["Ga", 0.7063, 0.1663, 0.7093], ["Ga", 0.5754, 0.12, 0.2212], ["Si", 0.5125, 0.6765, 0.4159], ["Si", 0.2132, 0.3812, 0.4523], ["Ga", 0.9174, 0.7805, 0.2002], ["Ga", 0.2336, 0.1382, 0.5746], ["O", 0.1371, 0.304, 0.1039], ["Ga", 0.4302, 0.3384, 0.3185], ["Ga", 0.0716, 0.9426, 0.5057], ["O", 0.824, 0.7703, 0.0594], ["Ga", 0.008, 0.6487, 0.4089], ["O", 0.8811, 0.9312, 0.2232], ["O", 0.609, 0.5809, 0.3675], ["Ga", 0.2391, 0.0259, 0.3174], ["O", 0.9113, 0.3786, 0.9484], ["N", 0.4997, 0.1288, 0.0801], ["Si", 0.6728, 0.5152, 0.7646], ["O", 0.1191, 0.8836, 0.8482], ["Ga", 0.2468, 0.6184, 0.5308], ["Ga", 0.6337, 0.9282, 0.6435], ["O", 0.6793, 0.2968, 0.6291], ["O", 0.3922, 0.6184, 0.4063], ["O", 0.4625, 0.7263, 0.8414], ["O", 0.7244, 0.0359, 0.6548], ["Ga", 0.0055, 0.2424, 0.067], ["Ga", 0.77, 0.3271, 0.9221], ["N", 0.2762, 0.094, 0.7374], ["O", 0.7298, 0.1465, 0.2337], ["O", 0.9706, 0.3864, 0.6982], ["N", 0.1714, 0.6677, 0.396], ["O", 0.1974, 0.3424, 0.8135], ["O", 0.0562, 0.8642, 0.6353], ["N", 0.1778, 0.4783, 0.5611], ["Ga", 0.9307, 0.1104, 0.8853], ["Si", 0.6047, 0.4549, 0.3481], ["O", 0.9561, 0.7888, 0.3685], ["O", 0.6898, 0.3172, 0.0742], ["N", 0.6483, 0.4156, 0.8724], ["O", 0.4954, 0.5669, 0.0254], ["O", 0.7099, 0.6215, 0.8379], ["N", 0.4913, 0.1621, 0.5859], ["Si", 0.5829, 0.8935, 0.3938], ["N", 0.1425, 0.9232, 0.36], ["Ga", 0.7644, 0.2891, 0.2153], ["Ga", 0.8596, 0.9107, 0.3894], ["Si", 0.7573, 0.6664, 0.127], ["O", 0.9251, 0.4087, 0.4818], ["Ga", 0.5143, 0.3397, 0.8354], ["Si", 0.0026, 0.8816, 0.7707], ["N", 0.7171, 0.0044, 0.0267], ["Ga", 0.4701, 0.0855, 0.4551], ["O", 0.3066, 0.6405, 0.6683], ["O", 0.0239, 0.5466, 0.2827], ["O", 0.5467, 0.0034, 0.3168], ["O", 0.6287, 0.7129, 0.0932], ["N", 0.2372, 0.5485, 0.1475], ["O", 0.7164, 0.8777, 0.4052], ["O", 0.8143, 0.6768, 0.2509], ["Si", 0.9497, 0.1353, 0.508], ["O", 0.9621, 0.6223, 0.5597], ["Ga", 0.4552, 0.6586, 0.6888], ["Ga", 0.9067, 0.4646, 0.0899], ["Ga", 0.3923, 0.2459, 0.0547], ["Ga", 0.3871, 0.0225, 0.0529], ["O", 0.9431, 0.2007, 0.3857], ["N", 0.052, 0.2028, 0.8972], ["O", 0.0728, 0.7241, 0.1696], ["Ga", 0.774, 0.7591, 0.7791], ["Ga", 0.5802, 0.6697, 0.9403], ["O", 0.7676, 0.5423, 0.0832], ["Ga", 0.232, 0.9673, 0.8193], ["O", 0.4985, 0.2044, 0.3375], ["N", 0.56, 0.1839, 0.8259], ["Ga", 0.5301, 0.3015, 0.577], ["O", 0.5311, 0.4291, 0.2278], ["O", 0.1723, 0.1453, 0.2523], ["O", 0.312, 0.4331, 0.3683], ["Ga", 0.6197, 0.1075, 0.9571], ["Ga", 0.2934, 0.6075, 0.2851], ["O", 0.7702, 0.4822, 0.6658], ["Ga", 0.1669, 0.792, 0.2949], ["O", 0.9172, 0.0099, 0.4828], ["N", 0.2518, 0.2802, 0.543], ["Si", 0.192, 0.2666, 0.225], ["O", 0.5223, 0.7086, 0.551], ["O", 0.5282, 0.9403, 0.522], ["Si", 0.0918, 0.5881, 0.1598], ["O", 0.328, 0.2876, 0.2057], ["Ga", 0.2113, 0.1926, 0.8611], ["O", 0.3416, 0.9702, 0.1997], ["O", 0.9246, 0.1184, 0.0568], ["O", 0.3002, 0.1528, 0.9861], ["Ga", 0.3516, 0.5042, 0.0405], ["O", 0.0245, 0.5464, 0.0509], ["O", 0.3371, 0.9385, 0.9292], ["Ga", 0.0324, 0.3409, 0.8299], ["Ga", 0.8298, 0.3523, 0.6052], ["O", 0.5448, 0.5406, 0.7252], ["O", 0.7126, 0.8016, 0.6462], ["O", 0.3151, 0.0608, 0.4517], ["Ga", 0.6835, 0.8623, 0.0338], ["O", 0.8789, 0.2014, 0.6143], ["N", 0.5189, 0.7928, 0.3319], ["O", 0.3096, 0.7496, 0.2114], ["O", 0.6491, 0.8148, 0.8881], ["O", 0.9175, 0.7895, 0.8102], ["Ga", 0.4812, 0.8658, 0.8817]]}, "run_times": ["r²SCAN and HSE06 on the channel's crystal in our DFT code (8 atoms): 46 s on 16 vCPUs (Intel Xeon).", "melt, quench and vibrations of the glass with PET-MAD, 6 runs (125 atoms): 1,916 to 2,799 s each on 4 vCPUs (AMD EPYC).", "r²SCAN relaxation of the glass in our DFT code, 6 runs (125 atoms): 270 to 774 s each on 16 vCPUs (AMD EPYC, Intel Xeon).", "levels of the glass in our DFT code, once with HSE06 and twice with dielectric-dependent PBE0, 6 runs (125 atoms): 382 to 780 s each on 16 vCPUs (AMD EPYC).", "melt and quench of the insulator on the channel with PET-MAD, 10 runs (258 atoms): 721 to 1,705 s each on 16 vCPUs (AMD EPYC, Intel Xeon).", "r²SCAN relaxation of the stack in our DFT code, 10 runs (258 atoms): 354 to 701 s each on 16 vCPUs (AMD EPYC, Intel Xeon)."]}